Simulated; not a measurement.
{"formula": "VRh6Al", "space_group": "P4/mmm", "property": "electric field gradients and quadrupole couplings", "method": {"name": "r²SCAN", "program": "dft", "known_error": "In our tests on 74 crystals, 83 quadrupole couplings of various elements lay typically 10% from the measured ones, and within 25% four times in five, though small ones can be far off."}, "notes": ["The gradients are for atoms at rest. Vzz is the tensor's principal value of largest size. A coupling is the size of eQVzz/h, for the isotope's tabulated quadrupole moment Q (Stone, IAEA, INDC(NDS)-0833, 2021). A site's number counts its element's sites in the structure's order."], "caution": "Some of these results are doubtful; see the notes after them.", "values": {"sites": {"V": {"Vzz_1e21_V_per_m2": -1.92, "asymmetry": 0.0, "isotope": "51V", "quadrupole_coupling_size_MHz": 2.42, "highest_NQR_line_MHz": 0.518}, "Rh1": {"Vzz_1e21_V_per_m2": 5.45, "asymmetry": 0.13}, "Rh2": {"Vzz_1e21_V_per_m2": -3.12, "asymmetry": 0.23}, "Al": {"Vzz_1e21_V_per_m2": 0.27, "asymmetry": 0.0, "Vzz_axis": "along c", "isotope": "27Al", "quadrupole_coupling_size_MHz": 0.949, "highest_NQR_line_MHz": 0.285}}}, "structure": {"cell": {"a": 5.358, "c": 3.771}, "sites": [["V", "1a", 0, 0, 0], ["Rh", "2f", 0, 0.5, 0], ["Rh", "4k", 0.2472, 0.2472, 0.5], ["Al", "1c", 0.5, 0.5, 0]], "relaxed_in": "r²SCAN", "starting_structure": "a calculated one from the Alexandria database"}, "ground_state": {"method": "r²SCAN", "program": "dft", "energy_above_hull_meV_per_atom": 30, "magnetic_order": "none"}, "notes_on_the_results": {"notes": ["By Löwdin's projections, Al's p orbital along the axis of Vzz holds 0.74 electrons, and the two across it 0.78 each on average. These counts move charge from anions to cations, so they compare only between sites with like neighbours, and to about 0.03 electron. In our tests an imbalance of under 0.2 electron followed the gradient poorly.", "At V, Rh1 and Rh2, a coarser mesh of k-points may change the gradient by up to a quarter, or by 0.04 × 10²¹ V/m² where it is small."]}, "run_times": {"this_property": ["r²SCAN single point with electric field gradients (8 atoms, 3,630 k-points): 15 s on 16 vCPUs (AMD EPYC).", "r²SCAN single point with electric field gradients (8 atoms, 1,764 k-points): 27 s on 4 vCPUs (AMD EPYC).", "r²SCAN single point (8 atoms, 784 k-points): 17 s on 4 vCPUs (AMD EPYC).", "Together these used 6.9 vCPU-minutes."]}}